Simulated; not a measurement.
{"formula": "Cs3TlCa2Br9", "space_group": "P-3m1", "property": "magnetic ground state among collinear orders", "method": {"name": "r²SCAN+rVV10", "program": "dft", "known_error": "On insulators without a U in our tests, it told rightly whether a magnet has a net moment or is an antiferromagnet in 124 of 135, missed measured ordered moments by 0.4 μB on average, and gave an order to 9 of 22 that really have none. Its competing phases and elements may have used any of our builds. Put on one zero, their energies agreed within 0.13 meV per atom in nine of ten, but about one magnetic run in fifty ended in another state."}, "notes": ["The moments are spins alone, and a site's is that within a sphere whose radius is about 0.4 of its atom's shortest bond.", "A label such as Br2 counts that element's sites, in the structure's order.", "The values with spin–orbit coupling rest on a further run, with no atom moved and the spins started along c. All the others leave it out."], "caution": "Some of these results are doubtful; see the notes after them.", "structure": {"cell": {"a": 8.063, "c": 9.884}, "sites": [["Cs", "1a", 0, 0, 0], ["Cs", "2d", "1/3", "2/3", 0.3377], ["Tl", "1b", 0, 0, 0.5], ["Ca", "2d", "1/3", "2/3", 0.8387], ["Br", "3e", 0.5, 0, 0], ["Br", "6i", 0.1697, 0.8303, 0.6689]], "relaxed_in": "r²SCAN+rVV10", "starting_structure": "a calculated one from the Alexandria database"}, "values": {"magnetic_order": "antiferromagnetic", "kind_of_order_is_decided_in_this_method": true, "net_moment_μB_per_formula_unit": 0.0, "site_moments_μB": {"Tl": [0.26, -0.26], "Br2": [0.07, -0.07]}, "with_spin_orbit": {"sizes_of_spin_moments_μB": {"Tl": 0.26}}, "without_it_on_the_same_k_points": {"sizes_of_spin_moments_μB": {"Tl": 0.26}}, "list_of_orders": [{"order": "the ground state's order (spins opposed in 2/3 of the Tl–Tl pairs at 8.06 Å and all at 9.88 Å)", "energy_meV_per_magnetic_atom": -10.8}, {"order": "spins opposed in 2/3 of the Tl–Tl pairs at 8.06 Å and none at 9.88 Å", "energy_meV_per_magnetic_atom": -9.6}, {"order": "spins opposed in none of the Tl–Tl pairs at 8.06 Å and all at 9.88 Å", "energy_meV_per_magnetic_atom": -0.4}, {"order": "parallel spins", "energy_meV_per_magnetic_atom": 0}]}, "ground_state": {"method": "r²SCAN+rVV10", "program": "dft", "energy_above_hull_meV_per_atom": 51}, "notes_on_the_results": {"notes": ["By their coarse meshes of k-points, the list's energies can be several meV off.", "Spins are opposed in 2/3 of the Tl–Tl pairs at 8.06 Å and in all at 9.88 Å. The spins form alternating (011) layers, 5.7 Å apart. With its spins parallel, the net moment is 0.97 μB per formula unit, which counts the spin outside the spheres too.", "This is the lowest state found from five collinear starts. The list's distances and energies, per Tl, are from rougher runs with fewer k-points, on the structure relaxed from parallel spins. With the two compared states relaxed and with the full k-points, this state lies 12.1 meV per Tl below parallel spins. The list leaves out the state without moments, which lies at +34.", "By our own fit to the orders' energies, the Tl–Tl pairs at 8.06 Å favour opposed spins, yet this order has 1/3 of them parallel. So a non-collinear order, which this search leaves out, is likely to be lower.", "In its magnetic order, a distortion shifts atoms by up to 0.01 Å, which is averaged out in the structure that is given.", "In r²SCAN+rVV10, a gap as narrow as this crystal's is often half the real one, or less.", "By the formula's charges, its Tl has a partly filled s shell, so in the real crystal those ions may split into two valences, and have no moments. In our tests the lowest forms of BaBiO₃, SrBiO₃ and BiO₂ had two Bi sites and no moments."]}}